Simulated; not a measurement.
{"formula": "Sr5Ca3Te8", "space_group": "R-3m", "property": "large polarons", "method": {"name": "r²SCAN+rVV10, by Fröhlich's model and Feynman's solution of it, from the band masses, the Born charges and the vibrations at Γ, with the response to a field in r²SCAN", "program": "dft", "known_error": "In our tests on six simple semiconductors and halides, the electrons' coupling lay within 20% of the value that follows from measurements in five (listed by Devreese, arXiv:cond-mat/0004497) and was half of it in CuCl (whose measured phonon we took from memory), and holes, edges of d or f bands and compounds of Pb, Bi or Po weren't tested."}, "notes": ["Spin–orbit coupling is left out. Where an edge is made of the levels of Te, other than s levels, it can change that carrier's mass severalfold, and the other values change with the mass.", "Masses are in electron masses, at the polar phonons' energy from each band edge, and α is the Fröhlich coupling. The model leaves out short-range forces, which can trap a carrier whatever its α.", "The remaining notes are on the crystal's structure and ground state.", "The gap in r²SCAN+rVV10 is typically 20 to 30% too narrow, by our tests.", "With spin–orbit coupling a gap in r²SCAN+rVV10 is usually too narrow, so it needn't be nearer the real one than the gap without."], "structure": {"cell": {"a": 9.26, "c": 22.692}, "sites": [["Sr", "3a", 0, 0, 0], ["Sr", "3b", 0, 0, 0.5], ["Sr", "9d", 0.5, 0, 0.5], ["Ca", "9e", 0.5, 0, 0], ["Te", "6c", 0, 0, 0.2542], ["Te", "18h", 0.1638, 0.8362, 0.5862]], "relaxed_in": "r²SCAN+rVV10", "starting_structure": "a calculated one from the Alexandria database"}, "values": {"electron_frohlich_coupling": 1.3, "electron_polaron_binding_meV": 31, "electron_polaron_mass_m_e": 0.53, "hole_frohlich_coupling": 1.48, "hole_polaron_binding_meV": 35, "hole_polaron_mass_m_e": 0.81, "mean_longitudinal_polar_phonon_meV": 23}, "ground_state": {"method": "r²SCAN+rVV10", "program": "dft", "energy_above_hull_meV_per_atom": 9, "magnetic_order": "none"}, "notes_on_the_results": {"notes": ["ε∞ is 5.58 and ε₀ is 10.7, and 1/ε∞ − 1/ε₀, as a mean over directions, is 0.0856. The longitudinal polar modes that screen most lie between 21 and 25 meV.", "Electrons, at Γ: the conductivity mass is 0.42, and α uses ⟨√m⟩² = 0.39, over 3 bands. Summed over the polar modes, α is 1.30, and with a mean phonon of 23 meV the length √(ħ/2mω) is 20.6 Å. The polaron is bound by 30.6 meV, and its mass is 0.53. By direction and band, the masses run from about 0.26 to 0.90 or more, so one mass stands for them only roughly.", "Holes, at Γ: the conductivity mass is 0.61, and α uses ⟨√m⟩² = 0.50, over 3 bands. Summed over the polar modes, α is 1.48, and with a mean phonon of 23 meV the length √(ħ/2mω) is 18.1 Å. The polaron is bound by 34.8 meV, and its mass is 0.81. By direction and band, the masses run from about 0.18 to 0.86 or more, so one mass stands for them only roughly.", "Each band within 0.12 eV of an edge is calculated out to 0.4 Å⁻¹ from it, and interpolated smoothly between the calculated directions. The conductivity mass is from the carriers' mean squared speed in those bands, by Boltzmann's weights. Their kT is set to two fifths of the phonons' energy, so that a parabolic band's current would be carried at that energy.", "For the coupling and the range of masses, a band is taken as a parabola in each direction, which understates α and the polaron's mass where it flattens further out. Where it doesn't reach the phonons' energy, the parabola is fitted where it comes nearest to that, and is rough. In the coupling, a split-off band counts by its Boltzmann factor at 300 K, or is left out if it's over 0.04 eV away and flat in some direction. A polaron's mass is the conductivity mass times the factor that Feynman's whole solution gives for the ellipsoid that best fits its band."]}, "run_times": {"this_property": ["r²SCAN+rVV10 finite-difference Γ-point phonons with their ground state (16 atoms, 3×3×3 k-mesh): 74 s on 16 vCPUs (Intel Xeon).", "r²SCAN DFPT permittivity and Born charges with their ground state (16 atoms, 3×3×3 k-mesh, further k-points of its own for the field's response): 48 s on 16 vCPUs (AMD EPYC).", "r²SCAN+rVV10 single point with band energies (16 atoms, 16 k-points, bands at 56 k-points): 19 s on 16 vCPUs (Intel Xeon).", "Together these used 38 vCPU-minutes."]}}